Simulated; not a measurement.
{"formula": "AgCuCl6", "space_group": "P-1", "property": "refractive index and optical absorption", "method": {"name": "r²SCAN+rVV10 by independent particles, moved to HSE06's gap, without excitons, local fields, phonons or spin–orbit coupling", "program": "dft", "known_error": "We have no test on magnets, and in our tests on 54 other crystals with direct gaps over 1.2 eV, it missed the refractive index measured below the gap by 3% on average."}, "notes": ["The onsets share the error of HSE06's gap. In our tests on 44 magnetic insulators of 3d metals, HSE06 missed the measured gap, mostly an edge of absorption, by 0.7 eV on average, and was usually too wide.", "The remaining notes are on the crystal's structure and ground state.", "r²SCAN binds monovalent Cu in halides too weakly against divalent Cu and the metal, by 0.3 to 0.5 eV for each Cu atom in our tests against measurement. So it makes the real CuCl, CuBr and CuI unstable, and halides with less Cu too stable.", "Without a U, the gap in r²SCAN+rVV10 of a compound with moments on an open d shell can be several times too narrow.", "r²SCAN+rVV10 can choose the wrong magnetic order, or give one to a crystal that really has none."], "caution": "Some of these results are doubtful; see the notes after them.", "structure": {"cell": {"a": 5.947, "b": 6.76, "c": 6.318, "alpha": 108.47, "beta": 113.03, "gamma": 101.07}, "sites": [["Ag", "1a", 0, 0, 0], ["Cu", "1c", 0, 0.5, 0], ["Cl", "2i", 0.0874, 0.2176, 0.7816], ["Cl", "2i", 0.2051, 0.7326, 0.8848], ["Cl", "2i", 0.4766, 0.3741, 0.549]], "relaxed_in": "r²SCAN+rVV10", "starting_structure": "a calculated one from the Alexandria database"}, "values": {"refractive_index_at_long_wavelengths": 2.18, "electronic_permittivity": 4.97, "refractive_index_at_589_nm": 1.41, "refractive_index_at_589_nm_by_polarisation": {"along b": 0.29, "at 55° from a": 1.73, "at 31° from c": 2.2}, "birefringence_at_long_wavelengths": 1.14, "birefringence_at_589_nm": 1.916, "abbe_number": null, "onset_of_direct_absorption_at_1_per_μm_eV": 1.67, "onset_above_band_gap_eV": 0.05, "onset_of_direct_absorption_at_10_per_μm_eV": 1.67, "direct_absorption_at_589_nm_per_μm": 3.8, "efficiency_of_an_ideal_solar_cell_0.5_μm_thick_by_direct_absorption_percent": 27.4}, "ground_state": {"method": "r²SCAN+rVV10", "program": "dft", "energy_above_hull_meV_per_atom": 55, "magnetic_order": "antiferromagnetic"}, "notes_on_the_results": {"notes": ["Every transition is moved up by 1.01 eV, which makes the least direct gap 1.67 eV, as in HSE06. The band gap in HSE06 is 1.61 eV, and without phonons nothing is absorbed between the two.", "The transition across r²SCAN+rVV10's least direct gap is weak: its Kane energy 2|p|²/m is 0.30 eV, as a mean over polarisations. No transition at that point up to 3.0 eV higher has a mean Kane energy of 1 eV. But absorption is strong just above that gap, so the transition across the least direct gap doesn't describe the edge.", "Some polarisation reaches 1 per μm at 1.67 eV, and at 2.40 eV all of them do, a spread of 0.73 eV. The first polarisation lies along b and the last at 40° from a, 85° apart. In between, the strongest absorption falls back to 0.65 per μm, at 2.36 eV.", "Up to 9 eV, the mean ε₂, smoothed by 0.1 eV, has peaks of 11 at 1.7 eV, 1.5 at 2.5 eV, 4.1 at 3.5 eV and 1.6 at 5.2 eV.", "Light of 589 nm lies above the direct gap, so the index there is the real part of a complex one, which we haven't tested and which can change fast with the wavelength. The mean index rises by 0.2812 from 656 to 486 nm, for an Abbe number of 1.7, which doesn't count, since the crystal absorbs at or near those wavelengths.", "The mean indices, the absorption, its onsets and the efficiency are from n and k averaged over the three principal polarisations, whose permittivities are the eigenvalues of the complex tensor. The electronic permittivity is the mean of those eigenvalues in the static limit, and so needn't be the mean index squared. At 589 nm the three polarisations have indices of 0.29, 1.73 and 2.20, and coefficients 4πk/λ of 11, 0.17 and 0.49 per μm. The onsets that are given for single polarisations are for linear ones, which needn't be these. Where the polarisations differ much, a real film or powder can be far from their mean, depending on its grains' size and orientation. Strong transitions at lower photon energies push at least one polarisation's ε₁ near or below zero there. Local fields and those transitions' lifetimes would move and weaken that resonance, so the values at this wavelength are only rough.", "Sunlight (AM1.5G) offers 25.0 mA/cm² above the band gap of 1.61 eV, of which a film 500 nm thick on a mirror, with no reflection at its front, absorbs 22.6 by direct transitions. With only the radiative loss of a perfect absorber with that gap, a film's efficiency would be 27.4%. That is as uncertain as the absorption near the edge.", "The shift exceeds the gap that it corrects, so the strength of the absorption near the edge is uncertain. Where that absorption is strong, the index is uncertain too, even at long wavelengths. In a magnet one shift for all transitions is crude, and those within an ion's own shell, which colour many such crystals, are missing. Its magnetic order, with its orbitals, has less symmetry than the given structure, and so adds to any difference between polarisations. Domains, or warmth, would average that part out. Local fields would lower the index and the absorption most for light polarised perpendicular to its chains."]}, "run_times": {"this_property": ["HSE06 single point with band energies (16 atoms, 18 k-points, bands at 10 k-points, spin-polarised): 2.4 min on 16 vCPUs (Intel Xeon).", "r²SCAN+rVV10 single point with independent-particle optics (16 atoms, 120 k-points, 30-point k-mesh for the optics, 155 bands, k·p interpolation between the k-points, spin-polarised): 2.2 min on 16 vCPUs (Intel Xeon).", "r²SCAN+rVV10 single point with independent-particle optics (16 atoms, 120 k-points, 1 k-point for the optics, 25 empty bands, spin-polarised): 87 s on 16 vCPUs (Intel Xeon).", "Together these used 98 vCPU-minutes."]}}